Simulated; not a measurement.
{"formula": "C26H34N8NiO6S2", "space_group": "P-1", "property": "band gap", "method": {"name": "HSE06, without phonons or spin–orbit coupling", "program": "dft", "known_error": "In our tests on 44 magnetic insulators of 3d metals, HSE06 missed the measured gap, mostly an edge of absorption, by 0.7 eV on average, and was usually too wide."}, "notes": ["The least direct gap is taken within one spin.", "Excitations within a partly filled d shell can absorb light far below this gap.", "Coordinates of k are in the reciprocal axes of the conventional cell.", "The remaining notes are on the crystal's structure and ground state.", "r²SCAN+rVV10 can choose the wrong magnetic order, or give one to a crystal that really has none."], "caution": "The crystal's structure or ground state is in some doubt; see the notes after the results.", "values": {"band_gap_eV": 2.82, "gap_type": "between opposite spins", "valence_top_at": "zone-boundary point k = (0, 0.5, 0)", "conduction_bottom_at": "Γ", "least_direct_gap_eV": 2.85, "least_direct_gap_at": "zone-boundary point k = (0, 0.5, −0.5)"}, "structure": {"cell": {"a": 7.095, "b": 9.708, "c": 11.229, "alpha": 96.5, "beta": 106.57, "gamma": 98.95}, "sites": [["N", "2i", 0.1095, 0.3685, 0.2178], ["N", "2i", 0.1622, 0.1623, 0.9435], ["N", "2i", 0.2359, 0.897, 0.0278], ["N", "2i", 0.3722, 0.775, 0.5552], ["H", "2i", 0.0443, 0.6369, 0.647], ["H", "2i", 0.0206, 0.6417, 0.9742], ["H", "2i", 0.0492, 0.4924, 0.8772], ["H", "2i", 0.087, 0.5338, 0.3482], ["H", "2i", 0.1063, 0.2583, 0.2106], ["H", "2i", 0.0993, 0.1455, 0.4136], ["H", "2i", 0.2238, 0.4068, 0.4152], ["H", "2i", 0.2092, 1.003, 0.5793], ["H", "2i", 0.2203, 0.8835, 0.8392], ["H", "2i", 0.3026, 0.6477, 0.8115], ["H", "2i", 0.3096, 0.5457, 0.2031], ["H", "2i", 0.3179, 0.381, 0.1173], ["H", "2i", 0.3692, 0.6446, 0.973], ["H", "2i", 0.4252, 0.4181, 0.2849], ["H", "2i", 0.4301, 0.7477, 0.3335], ["H", "2i", 0.4449, 0.8065, 0.1443], ["H", "2i", 0.4611, 0.8834, 0.9402], ["Ni", "1a", 0, 0, 0], ["C", "2i", 0.0572, 0.6066, 0.8892], ["C", "2i", 0.0926, 0.4217, 0.3429], ["C", "2i", 0.1674, 0.0561, 0.3952], ["C", "2i", 0.1859, 0.0223, 0.2732], ["C", "2i", 0.1925, 0.2225, 0.8632], ["C", "2i", 0.2271, 0.9766, 0.4874], ["C", "2i", 0.265, 0.6813, 0.8964], ["C", "2i", 0.2844, 0.9075, 0.252], ["C", "2i", 0.3008, 0.843, 0.9214], ["C", "2i", 0.3055, 0.4334, 0.2049], ["C", "2i", 0.3137, 0.8609, 0.4621], ["C", "2i", 0.3263, 0.8683, 0.1355], ["C", "2i", 0.349, 0.8307, 0.3474], ["O", "2i", 0.1203, 0.0941, 0.186], ["O", "2i", 0.3403, 0.8021, 0.6574], ["O", "2i", 0.4514, 0.6744, 0.531], ["S", "2i", 0.2367, 0.3072, 0.7541]], "relaxed_in": "r²SCAN+rVV10", "starting_structure": "a measured one from the Crystallography Open Database"}, "ground_state": {"method": "r²SCAN+rVV10", "program": "dft", "energy_above_hull_meV_per_atom": 272, "band_gap_eV": 1.57, "magnetic_order": "ferromagnetic", "kind_of_order_is_decided_in_this_method": false}, "notes_on_the_results": {"notes": ["The valence top is in the majority spin, and the conduction bottom in the other.", "The remaining notes are on the crystal's structure and ground state.", "Its volume ends 7% smaller than in the measured structure from which it began. The calculation leaves out thermal and zero-point expansion.", "The magnetic order is undecided, since the lowest states are too close to rank with confidence. The spins lie 7.1 Å or more apart and hardly couple, so they would be paramagnetic at all but the lowest temperatures."]}, "run_times": {"this_property": ["HSE06 single point with band energies (77 atoms, 12 k-points, bands at 8 k-points, spin-polarised): 2.7 min on 32 vCPUs (Intel Xeon)."]}}